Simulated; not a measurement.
{"material": "amorphous SiO₂/largely crystalline HfO₂ with an oxide layer of 75% Li and 25% W", "family": "dipole layers between amorphous silica and largely crystalline hafnia", "design": {"dopant": "Li", "codopant": "W", "share": 25}, "added_cations_1e14_per_cm2": {"Li": 5.44, "W": 1.81}, "method": "Learned potentials made this structure. NEP89 quenched the two films, and PET-MAD relaxed them, and then, with every mass set to 25 u, melted the middle of the stack at 5000 K, held it at 3200 K for 4.5 ps, cooled it to 1400 K in 9 ps and then to 100 K, and relaxed it. r²SCAN at 500 eV (PAW, Γ point, dipole correction) then relaxed it for up to 12 steps, towards 0.12 eV/Å. Atoms tagged 0 stayed where the potentials put them, and those tagged 2 moved as one body. The undoped stacks' and crystalline oxides' values were calculated beforehand in the DFT code, with the same PAW files. A threshold shift is the vacuum step of a blank, which is the same stack with a layer of HfO₂, less this stack's.", "check_against_measurements": "This method missed its check: for six elements, differences between mean shifts were 0.32 V off, where 0.25 was allowed and predicting no change gives 0.44. That supports a large change's direction, and not its size. The other quantities are unchecked. No measured shift was compared for Li. No measured shift was compared for W.", "limits": "There is no silicon channel, gate metal or fixed charge, and the layer was put at the interface by hand. The potentials have no explicit long-range electrostatics. PET-MAD's energies favour large dipoles more than r²SCAN's do, so it probably exaggerates differences between layers. The slab's free faces can set its gap. The melt's height is fixed by an assumed volume for each oxide, which the added thickness mostly repeats.", "note": "This is one small glass. Its step scatters from glass to glass by 0.6 to 1.2 V, depending on the layer, so only the mean of many is a prediction. A state's shares are as the DFT code divides it among the atoms, and another division would give other shares.", "zero_of_the_shifts": "The blank only adds HfO₂ to HfO₂, which should shift nothing, yet its vacuum step lies 0.26 ± 0.05 V from that of the stack with no layer, for an unknown cause. So the zero of these shifts is unsure by about that much, and those from the blank were mostly more negative than the measured ones.", "threshold_shift_of_all_cells_V": {"mean": -0.741, "standard_error": 0.079, "cells": 127, "mean_from_the_stack_with_no_layer": -0.474}, "r2SCAN": {"vacuum_step_hafnia_less_silica_eV": -1.631, "slab_gap_eV": 3.179, "highest_filled_state_shares": {"O": 0.93, "Si": 0.06, "Hf": 0.0, "Li": 0.02, "W": 0.0}, "lowest_empty_state_shares": {"O": 0.42, "Si": 0.01, "Hf": 0.05, "Li": 0.01, "W": 0.51}, "threshold_shift_V": 0.111, "largest_force_left_eV_per_angstrom": 0.111, "dopants": {"Li": {"effective_coordination_number": 2.96, "oxygen_bond_angstrom": 1.933, "share_of_its_oxygens_on_Si": 0.5, "share_of_its_oxygens_on_Hf": 0.44}, "W": {"effective_coordination_number": 4.16, "oxygen_bond_angstrom": 1.803, "share_of_its_oxygens_on_Si": 0.11, "share_of_its_oxygens_on_Hf": 0.44}}, "Si_O_Si_bridges": 42, "oxygens_on_one_Si": 12, "O_O_bonds": 0}, "structure_from_the_learned_potentials": {"cell_angstrom": [10.5, 10.5, 28.0], "elements": "O Si O Si O O O Si O O Si Si O O Si Si O Si O Si O O O O O O Si O O Si Si O Si O O O O O O O O O Si O Si Si Si Si O O O O O O O O Si Si O O O O Si Si O O Si O O O O Si O O Hf O Hf O O O O O O O Hf Hf O Hf O O O O O O O O O O O Hf O Hf O O O Hf Hf O Hf O Hf O O O O Hf O O O O O Hf Hf Hf O Hf O Hf O O O O O Hf Hf O Hf Hf Hf O Hf O Hf O O Li Li Li O O Li O O O W Li Li W O O O", "tags": "10011010111001110001011000111001110010000001100101111000100010110011111012112111111111122212211122222221211122212221212122211111222121122221112211111111111111111", "positions_angstrom": [[5.782, 2.506, 12.198], [8.084, 5.656, 6.48], [2.458, 1.23, 7.676], [0.942, 3.788, 13.65], [4.238, 6.359, 9.835], [4.621, 7.228, 5.385], [2.157, 2.821, 9.808], [8.967, 0.831, 7.064], [5.415, 0.118, 11.385], [6.505, 8.576, 10.562], [2.866, 2.967, 11.238], [7.81, 8.662, 6.681], [7.625, 8.585, 8.314], [8.37, 6.896, 10.357], [3.486, 7.39, 10.817], [7.948, 8.388, 9.875], [8.011, 5.58, 8.108], [2.859, 3.557, 5.647], [8.404, 7.239, 6.153], [9.954, 6.214, 19.3], [5.014, 1.647, 7.122], [0.692, 0.355, 10.793], [0.279, 5.268, 13.472], [6.356, 9.006, 6.049], [0.539, 3.223, 7.844], [4.599, 8.04, 7.848], [5.665, 3.257, 10.754], [9.401, 4.559, 10.288], [3.872, 8.907, 10.381], [5.016, 5.669, 5.799], [3.93, 6.607, 8.274], [3.034, 2.524, 17.256], [1.228, 7.4, 9.093], [4.024, 7.093, 12.336], [9.648, 1.973, 6.115], [4.716, 5.544, 7.377], [8.53, 4.012, 15.309], [10.43, 6.488, 8.832], [6.643, 5.344, 5.715], [5.637, 10.237, 8.638], [2.336, 6.854, 8.032], [2.965, 3.714, 7.258], [6.07, 1.26, 8.269], [6.89, 4.266, 10.612], [5.34, 9.606, 10.146], [10.417, 3.417, 6.326], [4.815, 8.59, 6.319], [8.68, 3.133, 13.978], [9.85, 0.458, 8.358], [9.152, 9.359, 10.299], [4.948, 0.769, 13.986], [1.932, 3.598, 12.38], [1.886, 7.198, 10.616], [3.967, 4.629, 5.052], [7.546, 1.38, 7.622], [0.984, 8.976, 8.924], [4.893, 1.184, 12.45], [3.644, 0.997, 6.534], [3.87, 9.921, 6.104], [9.304, 4.615, 6.095], [4.166, 3.876, 10.888], [1.226, 3.705, 5.343], [9.044, 5.815, 9.348], [8.338, 3.624, 11.131], [8.76, 9.914, 6.276], [3.258, 1.998, 5.287], [10.465, 10.113, 9.605], [8.576, 2.095, 11.049], [5.742, 2.229, 9.509], [5.099, 3.044, 15.711], [10.25, 2.668, 13.63], [2.073, 2.758, 8.21], [10.346, 10.074, 17.006], [3.256, 9.16, 21.126], [0.556, 6.131, 15.271], [1.617, 7.945, 19.32], [1.504, 8.046, 21.412], [2.507, 6.71, 14.742], [1.562, 2.734, 19.306], [4.91, 5.364, 19.03], [8.359, 10.457, 18.833], [6.696, 4.837, 17.401], [7.247, 2.245, 17.104], [0.928, 5.542, 18.929], [3.192, 1.211, 18.797], [6.689, 6.342, 18.778], [0.714, 7.93, 16.289], [10.255, 0.132, 22.515], [8.503, 4.23, 22.941], [5.002, 4.23, 22.948], [1.381, 0.179, 19.025], [8.506, 1.424, 22.89], [1.506, 9.484, 22.939], [4.946, 7.8, 19.33], [5.011, 2.573, 19.092], [6.639, 7.82, 17.437], [10.254, 9.16, 21.125], [8.503, 9.482, 22.941], [5.004, 6.673, 22.891], [3.256, 5.38, 22.517], [10.251, 1.383, 20.93], [3.256, 0.129, 22.517], [1.501, 6.674, 22.884], [8.978, 7.57, 19.128], [1.5, 1.426, 22.887], [10.027, 1.082, 18.783], [1.628, 9.113, 17.705], [8.715, 5.187, 18.959], [6.754, 0.13, 22.517], [3.257, 3.91, 21.126], [8.502, 2.794, 21.415], [7.798, 1.801, 14.171], [6.75, 3.911, 21.127], [3.256, 1.383, 20.935], [5.005, 9.481, 22.944], [3.148, 6.487, 18.841], [6.749, 6.634, 20.935], [6.058, 0.078, 16.863], [6.752, 9.162, 21.125], [3.214, 10.287, 17.277], [10.254, 6.632, 20.931], [8.503, 8.045, 21.414], [6.753, 5.379, 22.519], [4.926, 9.078, 17.687], [1.672, 3.868, 15.112], [6.264, 1.473, 15.391], [9.599, 7.386, 14.551], [4.792, 3.882, 17.542], [1.507, 4.232, 22.94], [3.255, 6.633, 20.933], [5.008, 1.424, 22.893], [3.343, 1.535, 11.923], [8.506, 6.671, 22.885], [1.363, 3.801, 17.568], [6.752, 1.127, 18.748], [10.255, 3.908, 21.126], [5.004, 8.043, 21.416], [1.506, 2.794, 21.413], [10.255, 5.38, 22.514], [3.292, 7.805, 17.346], [8.547, 3.813, 17.315], [4.975, 0.01, 19.141], [5.003, 2.793, 21.417], [6.753, 1.385, 20.933], [8.467, 2.507, 19.289], [2.06, 10.468, 11.907], [6.828, 8.099, 15.57], [8.287, 8.868, 17.914], [10.235, 2.508, 17.353], [8.342, 4.156, 12.72], [3.259, 2.659, 15.335], [10.352, 5.068, 16.757], [3.042, 5.028, 17.399], [4.989, 8.223, 15.006], [9.853, 9.128, 15.351], [9.831, 1.104, 11.899], [9.186, 5.942, 12.76], [3.602, 7.864, 13.966], [2.756, 9.307, 13.523], [8.124, 9.438, 15.509], [10.481, 10.088, 14.076]]}, "structure_after_r2SCAN": {"cell_angstrom": [10.5, 10.5, 28.0], "elements": "O Si O Si O O O Si O O Si Si O O Si Si O Si O Si O O O O O O Si O O Si Si O Si O O O O O O O O O Si O Si Si Si Si O O O O O O O O Si Si O O O O Si Si O O Si O O O O Si O O Hf O Hf O O O O O O O Hf Hf O Hf O O O O O O O O O O O Hf O Hf O O O Hf Hf O Hf O Hf O O O O Hf O O O O O Hf Hf Hf O Hf O Hf O O O O O Hf Hf O Hf Hf Hf O Hf O Hf O O Li Li Li O O Li O O O W Li Li W O O O", "tags": "10011010111001110001011000111001110010000001100101111000100010110011111012112111111111122212211122222221211122212221212122211111222121122221112211111111111111111", "positions_angstrom": [[5.784, 2.571, 12.144], [8.084, 5.656, 6.48], [2.458, 1.23, 7.676], [0.968, 4.203, 13.532], [4.244, 6.382, 9.836], [4.621, 7.228, 5.385], [2.15, 2.882, 9.802], [8.967, 0.831, 7.064], [5.307, 0.143, 11.432], [6.538, 8.662, 10.598], [2.874, 3.113, 11.212], [7.81, 8.662, 6.681], [7.625, 8.585, 8.314], [8.379, 6.904, 10.362], [3.487, 7.438, 10.788], [7.955, 8.412, 9.876], [8.011, 5.58, 8.108], [2.859, 3.557, 5.647], [8.404, 7.239, 6.153], [10.03, 6.847, 19.008], [5.014, 1.647, 7.122], [0.675, 0.417, 10.767], [0.304, 5.665, 13.246], [6.356, 9.006, 6.049], [0.539, 3.223, 7.844], [4.599, 8.04, 7.848], [5.678, 3.304, 10.693], [9.433, 4.555, 10.214], [3.879, 8.927, 10.301], [5.016, 5.669, 5.799], [3.93, 6.607, 8.274], [3.128, 3.101, 17.006], [1.231, 7.404, 9.091], [4.043, 7.236, 12.31], [9.648, 1.973, 6.115], [4.716, 5.544, 7.377], [8.566, 4.479, 15.138], [10.43, 6.488, 8.832], [6.643, 5.344, 5.715], [5.637, 10.237, 8.638], [2.336, 6.854, 8.032], [2.965, 3.714, 7.258], [6.07, 1.26, 8.269], [6.906, 4.295, 10.502], [5.332, 9.65, 10.163], [10.417, 3.417, 6.326], [4.815, 8.59, 6.319], [8.754, 3.494, 13.898], [9.85, 0.458, 8.358], [9.176, 9.358, 10.299], [4.934, 1.018, 14.003], [2.008, 3.881, 12.33], [1.889, 7.208, 10.609], [3.967, 4.629, 5.052], [7.546, 1.38, 7.622], [0.984, 8.976, 8.924], [4.834, 1.293, 12.437], [3.644, 0.997, 6.534], [3.87, 9.921, 6.104], [9.304, 4.615, 6.095], [4.198, 3.954, 10.805], [1.226, 3.705, 5.343], [9.048, 5.826, 9.325], [8.342, 3.674, 11.069], [8.76, 9.914, 6.276], [3.258, 1.998, 5.287], [10.484, 10.125, 9.599], [8.542, 2.142, 11.085], [5.736, 2.22, 9.503], [5.086, 3.695, 15.354], [10.318, 3.058, 13.598], [2.073, 2.758, 8.21], [10.524, 10.717, 16.586], [3.32, 9.786, 20.842], [0.535, 6.681, 14.995], [1.689, 8.554, 19.022], [1.568, 8.672, 21.127], [2.583, 6.969, 14.692], [1.591, 3.309, 19.017], [5.009, 5.964, 18.747], [8.467, 11.103, 18.487], [6.789, 5.556, 17.083], [7.006, 3.019, 16.96], [1.0, 6.147, 18.653], [3.257, 1.804, 18.528], [6.756, 6.981, 18.508], [0.827, 8.524, 15.927], [10.318, 0.759, 22.23], [8.567, 4.857, 22.656], [5.066, 4.856, 22.664], [1.444, 0.759, 18.725], [8.57, 2.051, 22.605], [1.57, 10.111, 22.654], [5.005, 8.403, 19.054], [5.05, 3.179, 18.874], [6.703, 8.452, 17.185], [10.317, 9.787, 20.841], [8.566, 10.109, 22.656], [5.067, 7.3, 22.607], [3.319, 6.006, 22.232], [10.315, 2.01, 20.646], [3.32, 0.756, 22.233], [1.565, 7.301, 22.599], [9.078, 8.206, 18.802], [1.564, 2.052, 22.603], [10.133, 1.712, 18.507], [1.714, 9.707, 17.39], [8.774, 5.809, 18.756], [6.818, 0.757, 22.232], [3.32, 4.537, 20.841], [8.566, 3.421, 21.13], [7.876, 2.172, 14.154], [6.814, 4.538, 20.843], [3.32, 2.01, 20.65], [5.068, 10.108, 22.66], [3.223, 7.074, 18.554], [6.812, 7.26, 20.65], [6.177, 0.681, 16.654], [6.815, 9.788, 20.84], [3.302, 10.881, 17.008], [10.317, 7.259, 20.646], [8.566, 8.672, 21.13], [6.816, 6.006, 22.234], [5.002, 9.673, 17.422], [1.665, 4.361, 15.001], [6.218, 2.07, 15.192], [9.663, 7.953, 14.247], [4.95, 4.456, 17.272], [1.57, 4.859, 22.656], [3.319, 7.26, 20.649], [5.071, 2.051, 22.609], [3.292, 1.697, 11.953], [8.569, 7.298, 22.6], [1.438, 4.401, 17.278], [6.798, 1.716, 18.508], [10.319, 4.535, 20.841], [5.068, 8.67, 21.131], [1.569, 3.421, 21.129], [10.319, 6.007, 22.229], [3.373, 8.388, 17.053], [8.566, 4.418, 17.146], [5.041, 0.599, 18.895], [5.067, 3.42, 21.133], [6.816, 2.012, 20.649], [8.527, 3.134, 18.997], [1.793, 10.734, 12.183], [6.955, 8.508, 15.317], [8.324, 9.513, 17.517], [10.271, 3.127, 17.087], [8.35, 4.383, 12.577], [3.282, 3.284, 15.123], [10.349, 5.705, 16.528], [3.143, 5.579, 17.18], [5.111, 8.52, 14.818], [9.956, 9.695, 15.03], [9.73, 1.044, 11.883], [9.191, 6.165, 12.311], [3.667, 8.118, 13.889], [2.764, 9.532, 13.46], [8.252, 9.877, 15.391], [10.421, 10.625, 13.636]]}, "run_times": ["melt and quench of 2 cells with the learned potential PET-MAD, 64 runs (161 atoms): 2,930 to 5,419 s each on 4 vCPUs (AMD EPYC, Intel Xeon).", "r²SCAN relaxation, 127 runs (161 atoms): 95 to 744 s each on 16 vCPUs (AMD EPYC, Intel Xeon).", "HSE06 single point, 4 runs (161 atoms): 447 to 603 s each on 16 vCPUs (AMD EPYC, Intel Xeon)."]}